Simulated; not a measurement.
{"formula": "Ca2NiSbO6", "space_group": "P-1", "property": "band gap and magnetic moments under pressure", "method": {"name": "r²SCAN+U (U = 2.4 eV on Ni), from cells of slightly less and more volume with the shape and atoms relaxed, at 0 K", "program": "dft", "known_error": "In our tests of r²SCAN on nine mostly stiff crystals without moments, the gap's dE/d ln V was on average 1.0 eV from the measured one and its dE/dP 7 meV per GPa, though a soft crystal's error per GPa can be many times that, and those tests say nothing of a magnet's slopes."}, "notes": ["The slopes leave out spin–orbit coupling, which can change them.", "The remaining notes are on the crystal's structure and ground state.", "In our tests on oxides, the gap in r²SCAN with a U missed measured ones by 0.5 eV on average, and was about as often too wide as too narrow.", "r²SCAN+U can choose the wrong magnetic order, or give one to a crystal that really has none.", "With a U, an order of the d orbitals can distort a crystal far more than it really does."], "caution": "Some of these results are doubtful; see the notes after them.", "structure": {"cell": {"a": 5.45, "b": 5.572, "c": 7.517, "alpha": 89.47, "beta": 89.76, "gamma": 86.6}, "sites": [["Ca", "2i", 0.0056, 0.5525, 0.2494], ["Ca", "2i", 0.4858, 0.0509, 0.2495], ["Ni", "1a", 0, 0, 0], ["Ni", "1h", 0.5, 0.5, 0.5], ["Sb", "1b", 0, 0, 0.5], ["Sb", "1e", 0.5, 0.5, 0], ["O", "2i", 0.0917, 0.0275, 0.7556], ["O", "2i", 0.1917, 0.28, 0.4539], ["O", "2i", 0.2156, 0.308, 0.0426], ["O", "2i", 0.2947, 0.8025, 0.0463], ["O", "2i", 0.3033, 0.7903, 0.45], ["O", "2i", 0.408, 0.5323, 0.7438]], "relaxed_in": "r²SCAN+U (U = 2.4 eV on Ni)", "starting_structure": "a calculated one from the Alexandria database"}, "values": {"gap_slope_with_pressure_meV_per_GPa": -4.8, "gap_slope_with_log_volume_eV": 0.72, "least_direct_gap_slope_with_log_volume_eV": 0.35, "log_moment_slope_with_log_volume": 1.98, "hydrostatic_bulk_modulus_GPa": 149}, "ground_state": {"method": "r²SCAN+U", "program": "dft", "energy_above_hull_meV_per_atom": 44, "band_gap_eV": 0.56, "band_gap_with_spin_orbit_eV": 0.56, "magnetic_order": "ferromagnetic", "kind_of_order_is_decided_in_this_method": false}, "notes_on_the_results": {"notes": ["With 2% less and more volume (steps of 0.02 in ln V), and the shape and atoms relaxed, in the same magnetic order, the pressure changes by +3.15 and −2.81 GPa, which is a bulk modulus of 149 GPa. Each 1% of volume changes a by 0.36%, b by 0.38% and c by 0.27%, and the angles too.", "The r²SCAN+U gap changes by −16 meV when squeezed and by +13 meV when stretched, so dE/d ln V is 0.72 eV and dE/dP is −4.8 meV per GPa.", "The least direct gap changes by −9 meV when squeezed and by +5 meV when stretched, so its dE/d ln V is 0.35 eV and its dE/dP is −2.3 meV per GPa. The two sides differ, so that slope is rough.", "The integral of the spin density's size, which is 0.15 μB per atom, changes by −3.79% when squeezed and by +4.15% when stretched, so d ln m/d ln V is 1.98. The net moment doesn't change.", "A slope of under 1 eV in the volume is within the method's error, so even its sign is unsure.", "The remaining notes are on the crystal's structure and ground state.", "The crystal's relaxation began in space group P2_1/c with 20 atoms in the primitive cell, and didn't keep that symmetry.", "The magnetic order is undecided, since the lowest states are too close to rank with confidence.", "The gap depends on the order: in r²SCAN+U and on the same k-points, another state, with opposed spins and no net moment, has a gap that is 0.17 eV wider."]}, "run_times": {"this_property": ["r²SCAN+U relaxation in a fixed cell, 11 runs (40 atoms, 90 k-points, spin-polarised): from 95 s (3 steps) to 2.9 min (4 steps) on 16 vCPUs, summing to 25 min.", "r²SCAN+U single point, 3 runs (20 atoms, spin-polarised): from 21 s to 32 s (both of those: 168 k-points) on 16 vCPUs, summing to 80 s.", "r²SCAN+U single point with band energies, 3 runs (20 atoms, spin-polarised): from 34 s (168 k-points, bands at 96 k-points) to 35 s (168 k-points, bands at 66 k-points) on 16 vCPUs (AMD EPYC), summing to 1.7 min.", "Together these used 7.5 vCPU-hours."]}}